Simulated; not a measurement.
{"formula": "CsNp(SO4)2", "space_group": "P2_1/c", "property": "refractive index and optical absorption", "method": {"name": "r²SCAN by independent particles, moved to HSE06's gap, without excitons, local fields, phonons or spin–orbit coupling", "program": "dft", "known_error": "We have no test on magnets, and in our tests on 54 other crystals with direct gaps over 1.2 eV, it missed the refractive index measured below the gap by 3% on average."}, "notes": ["In a magnet one shift for all transitions is crude, and those within an ion's own shell, which colour many such crystals, are missing. With Np, spin–orbit coupling could lower the edge by anything from almost nothing to about 1.2 eV, and no value from this spectrum is corrected for that. If p, d or f levels of Np form a band edge, spin–orbit coupling mixes them, which can brighten a weak or forbidden transition, though not one that parity forbids. r²SCAN misplaces the f levels of Np, so the transitions from or to them are unreliable.", "Spin–orbit coupling, which is left out, splits a partly filled f shell, and may change the gap and this spectrum markedly.", "The onsets share the error of HSE06's gap. We have no test on such magnets, and in our tests on four magnetic dioxides of actinides HSE06 missed the measured gap by 0.3 eV on average.", "The remaining notes are on the crystal's structure and ground state.", "A partly filled 5f shell has several states in r²SCAN, and a calculation can end in one that is up to 0.1 eV per atom above the lowest, with another gap and another ranking of the magnetic orders.", "The ground state's moments on neptunium are the spins alone, without the orbital moments that spin–orbit coupling brings. The real moments on neptunium, and their order, may be quite different, or they may vanish.", "r²SCAN puts the filled 5f levels of neptunium too high and the empty ones too low, so the real gap may be much wider than r²SCAN's, as it was by 1.5 to 2 eV in our tests of three dioxides.", "With spin–orbit coupling a gap in r²SCAN is usually too narrow, so it needn't be nearer the real one than the gap without.", "r²SCAN can choose the wrong magnetic order, or give one to a crystal that really has none."], "caution": "The crystal's structure or ground state is in some doubt; see the notes after the results.", "values": {"refractive_index_at_long_wavelengths": 1.65, "electronic_permittivity": 2.71, "refractive_index_at_589_nm": 1.66, "refractive_index_at_589_nm_by_polarisation": {"along b": 1.65, "at 53° from a": 1.66, "at 24° from c": 1.67}, "birefringence_at_long_wavelengths": 0.021, "birefringence_at_589_nm": 0.021, "abbe_number": 70, "onset_of_direct_absorption_at_1_per_μm_eV": 4.25, "onset_above_band_gap_eV": 0.15, "onset_of_direct_absorption_at_10_per_μm_eV": 6.22, "direct_absorption_at_589_nm_per_μm": 0, "efficiency_of_an_ideal_solar_cell_0.5_μm_thick_by_direct_absorption_percent": 0.0}, "structure": {"cell": {"a": 5.434, "b": 14.616, "c": 10.694, "beta": 119.29}, "sites": [["Cs", "4e", 0.1702, 0.2591, 0.4232], ["Np", "4e", 0.4232, 0.0005, 0.7321], ["S", "4e", 0.1511, 0.5792, 0.4089], ["S", "4e", 0.187, 0.5964, 0.9225], ["O", "4e", 0.1017, 0.1354, 0.6532], ["O", "4e", 0.1617, 0.0051, 0.4315], ["O", "4e", 0.1548, 0.0977, 0.1563], ["O", "4e", 0.2014, 0.0186, 0.8911], ["O", "4e", 0.2738, 0.6325, 0.3343], ["O", "4e", 0.2883, 0.6039, 0.5626], ["O", "4e", 0.339, 0.6326, 0.0707], ["O", "4e", 0.3414, 0.6184, 0.8451]], "relaxed_in": "r²SCAN", "starting_structure": "a measured one from the Crystallography Open Database"}, "ground_state": {"method": "r²SCAN", "program": "dft", "energy_above_hull_meV_per_atom": 0, "magnetic_order": "ferromagnetic", "kind_of_order_is_decided_in_this_method": false}, "notes_on_the_results": {"notes": ["Every transition is moved up by 2.02 eV, which makes the least direct gap 4.10 eV, as in HSE06. That is also its band gap.", "The transition across r²SCAN's least direct gap, at Γ, is forbidden or nearly so: its Kane energy 2|p|²/m is under 0.01 eV. No transition at that point up to 3.0 eV higher has a mean Kane energy of 1 eV.", "The polarisations' onsets lie close together: their spread, from where one reaches 1 per μm to where all do, is 0.02 eV.", "Up to 11 eV, the mean ε₂, smoothed by 0.1 eV, has peaks of 0.56 at 6.3 eV and 0.65 at 6.9 eV.", "The remaining notes are on the crystal's structure and ground state.", "The magnetic order is undecided, since the lowest states are too close to rank with confidence.", "The ground state's band edges weren't searched for again with spin–orbit coupling, so its gap with that may be too wide."]}, "run_times": {"this_property": ["HSE06 single point with band energies, 2 runs (48 atoms, 12 k-points, bands at 7 k-points, spin-polarised): 17 to 20 min each on 32 vCPUs (AMD EPYC).", "PBEsol+U single point, 2 runs (48 atoms, 4 k-points, spin-polarised): 61 s to 1.7 min each on 4 vCPUs (AMD EPYC).", "PBEsol+U search for the lowest filling of the orbitals (48 atoms, 4 k-points, spin-polarised, light settings): 4.4 min on 4 vCPUs (AMD EPYC).", "r²SCAN single point with independent-particle optics, 2 runs (48 atoms, 56 k-points, spin-polarised): 4.7 min (1 k-point for the optics, 118 empty bands) and 96 min (201 empty bands, k·p interpolation between the k-points) on 16 vCPUs (AMD EPYC).", "Together these used 47 vCPU-hours."]}}